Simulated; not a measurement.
{"formula": "Sc5Ge2", "space_group": "C2/c", "property": "magnetic moments under pressure", "method": {"name": "r²SCAN, from cells of slightly less and more volume with the shape and atoms relaxed, at 0 K", "program": "dft", "known_error": "In our tests of r²SCAN on three strongly magnetic metals, the net moment's fall with pressure was within 12% of the measured one in two of them, but three times too small in YFe₂, and in 29 crystals whose d ln m/d ln V was 1 or more, another meta-GGA found no magnetic order in half, and typically differed by a factor of two in the rest."}, "caution": "The crystal's structure or ground state is in some doubt; see the notes after the results.", "structure": {"cell": {"a": 14.504, "b": 5.775, "c": 7.338, "beta": 97.35}, "sites": [["Sc", "4e", 0, 0.1289, 0.25], ["Sc", "8f", 0.0932, 0.3725, 0.9226], ["Sc", "8f", 0.2238, 0.0782, 0.3211], ["Ge", "8f", 0.1041, 0.1845, 0.582]], "relaxed_in": "r²SCAN", "starting_structure": "a calculated one from the Alexandria database"}, "values": {"log_moment_slope_with_log_volume": 1.56, "hydrostatic_bulk_modulus_GPa": 73.5}, "ground_state": {"method": "r²SCAN", "program": "dft", "energy_above_hull_meV_per_atom": 59, "magnetic_order": "antiferromagnetic", "kind_of_order_is_decided_in_this_method": false}, "notes_on_the_results": {"notes": ["With 2% less and more volume (steps of 0.02 in ln V), and the shape and atoms relaxed, in the same magnetic order, the pressure changes by +1.53 and −1.41 GPa, which is a bulk modulus of 73.5 GPa. Each 1% of volume changes a by 0.36%, b by 0.46% and c by 0.19%, and the angles too.", "The integral of the spin density's size, which is 0.29 μB per atom, changes by −3.21% when squeezed and by +3.03% when stretched, so d ln m/d ln V is 1.56.", "The remaining notes are on the crystal's structure and ground state.", "The magnetic order is undecided, since the lowest states are too close to rank with confidence. DFT often gives a metal weak moments that the real one lacks, so this one's may not be real.", "In its magnetic order, a distortion strains the crystal by up to 0.6% and shifts atoms by up to 0.05 Å, which is averaged out in the structure that is given."]}, "run_times": {"this_property": ["r²SCAN relaxation in a fixed cell, 9 runs (28 atoms, 180 k-points, spin-polarised): from 2.5 min (1 step) to 8.5 min (5 steps) on 16 vCPUs (AMD EPYC), summing to 54 min."]}}